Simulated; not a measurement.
{"formula": "CdGeAs2", "space_group": "I-42d", "property": "relaxed structure and ground state", "method": {"name": "rVV10", "program": "VASP 6.6.1", "in_general": "The crystal is relaxed with density functional theory in VASP, a plane-wave PAW code, using rVV10, a nonlocal van der Waals functional, with spin. DFT starts from a learned potential's guess (PET-MAD or PET-OMat) where that lies near the starting structure, and from the starting structure too where the guess goes far. A few collinear magnetic orders are tried wherever a moment survives, and the relaxation keeps the starting symmetry unless such an order lowers it. All this is at 0 K, for perfectly ordered crystals, without zero-point energy, spin–orbit coupling or a Hubbard U. VASP gives the energies, forces and stresses, and our own optimiser moves the atoms and the cell, with the stress corrected for the finite cutoff."}, "structure": {"cell": {"a": 6.093, "c": 11.543}, "sites": [["Cd", "4a", 0, 0, 0], ["Ge", "4b", 0, 0, 0.5], ["As", "8d", 0.2754, 0.25, 0.125]], "relaxed_in": "rVV10", "starting_structure": "a calculated one from the Materials Project", "before_relaxation": {"space_group": "I-42d", "cell": {"a": 5.978, "c": 11.329}, "sites": [["Cd", "4a", 0, 0, 0], ["Ge", "4b", 0, 0, 0.5], ["As", "8d", 0.2788, 0.25, 0.125]]}}, "values": {"volume_Å3_per_atom": 26.78, "density_g_per_cm3": 5.19, "formation_energy_eV_per_atom": -0.067, "band_gap_eV": 0.0, "magnetic_order": "none"}, "notes_on_the_results": {"notes": ["Relaxed CdGeAs₂: space group I-42d, 8 atoms in the primitive cell, 26.78 Å³ per atom, 5.19 g/cm³", "Neighbours: Cd has 4 As at 2.69 Å [CdAs₄ tetrahedron, angles 107 to 115°]. Ge has 4 As at 2.50 Å [GeAs₄ tetrahedron]. As has 2 Ge at 2.50 Å and 2 Cd at 2.69 Å.", "Formation energy: −0.067 eV per atom, from hcp Cd (space group P6_3/mmc), Ge (space group Fd-3m) and grey As (space group R-3m).", "Magnetism: no moments survive from a start with parallel spins.", "Band gap (rVV10): none, or under 0.05 eV, as the valence and conduction bands touch or nearly do. They are at most 0.02 eV apart, and the search goes no further. The density of states at the Fermi level, averaged over about 0.1 eV, is under 0.02 per eV per atom."]}, "run_times": {"this_calculation": ["VASP, rVV10 single point, 3 runs (8 atoms): from 34 s (3×3×3 k-mesh, spin-polarised, light settings) to 70 s (128 k-points) on 16 vCPUs, summing to 2.7 min.", "The learned potential PET-OMat, finite-difference Hessian to precondition DFT's relaxation (8 atoms): 9 s on 4 vCPUs (AMD EPYC).", "VASP, rVV10 relaxation (8 atoms, 75 k-points, 3 steps): 1.7 min on 16 vCPUs (Intel Xeon).", "VASP, rVV10 single point with band energies (8 atoms, 5×5×5 k-mesh, bands at 358 k-points): 5.2 min on 16 vCPUs (AMD EPYC).", "Together these used 2.6 vCPU-hours."]}}